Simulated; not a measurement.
{"formula": "Ca6Ag2Al", "space_group": "Immm", "property": "relaxed structure and formation energy", "method": {"name": "r²SCAN", "program": "dft", "known_error": "On alloys and other crystals with few anions or none in our tests, it missed measured formation enthalpies by 0.05 eV per atom and volumes by 1.5% on average. Its competing phases and elements may have used any of our builds. Put on one zero, their energies agreed within 0.13 meV per atom in nine of ten, but about one magnetic run in fifty ended in another state."}, "notes": ["A learned potential took the relaxation's first steps, and DFT finished it. No distortion of lower symmetry was looked for, except any that an order of spins or orbitals brings, so the crystal may be unstable against one.", "The hull is built from a list of measured and predicted phases of these elements, in the same method. Most of those were relaxed by a learned potential and then loosely by DFT, which in a few left the potential's cell as it was.", "In our tests the cohesive energies of 22 transition metals missed by 0.4 eV per atom on average, and a compound carries its elements' errors in proportion.", "The states at the Fermi level are averaged over about 0.1 eV.", "A label such as Ca1 counts that element's sites, in the structure's order.", "The formation energy is relative to fcc Ca, fcc Ag and fcc Al.", "Our list of phases has no other structure of this formula, so none was compared."], "values": {"formation_energy_eV_per_atom": -0.203, "energy_above_hull_meV_per_atom": 24, "cohesive_energy_eV_per_atom": 2.63, "band_gap_eV": 0.0, "states_at_fermi_level_per_eV_per_atom": 0.68, "unenhanced_sommerfeld_coefficient_mJ_per_K2_per_mol_of_atoms": 1.61, "density_g_per_cm3": 2.87, "volume_Å3_per_atom": 31.08, "magnetic_order": "none", "dimensions_of_bonding": 3, "is_polar": false, "nearest_neighbours_Å": {"Ag–Ag": 2.85, "Ca–Ag": 3.02, "Ag–Al": 3.3, "Ca–Al": 3.33}, "neighbours": {"Ca1": "2 Ag at 3.06 and 3.51 Å, 2 Al at 3.33 and 3.41 Å and 9 Ca at 3.69 to 3.90 Å", "Ca2": "3 Ag (1 at 3.02 and 2 at 3.21 Å), 1 Al at 3.49 Å and 8 Ca at 3.61 to 3.87 Å", "Ca3": "3 Ag at 3.15 Å, 1 Al at 3.34 Å and 7 Ca at 3.68 to 3.90 Å", "Ag1": "8 Ca (2 at 3.06, 2 at 3.15 and 4 at 3.21 Å), 1 Al at 3.30 Å and 1 Ag at 3.67 Å", "Ag2": "1 Ag at 2.85 Å and 8 Ca (2 at 3.02, 4 at 3.15 and 2 at 3.51 Å)", "Al1": "8 Ca (4 at 3.41 and 4 at 3.49 Å)", "Al2": "2 Ag at 3.30 Å and 8 Ca (4 at 3.33 and 4 at 3.34 Å)"}, "lowest_mixture_of_other_formulas": [{"formula": "Ca5Ag3", "space_group": "I4/mcm", "share_of_atoms": 0.593, "formation_energy_eV_per_atom": -0.257, "structure_is_from": "the Materials Project"}, {"formula": "Ca8Al3", "space_group": "P-1", "share_of_atoms": 0.407, "formation_energy_eV_per_atom": -0.185, "structure_is_from": "the Materials Project"}], "energy_above_that_mixture_meV_per_atom": 24}, "structure": {"cell": {"a": 9.82, "b": 10.269, "c": 11.094}, "sites": [["Ca", "8l", 0, 0.3139, 0.2457], ["Ca", "8m", 0.1962, 0, 0.1625], ["Ca", "8n", 0.2839, 0.321, 0], ["Ag", "4g", 0, 0.1786, 0], ["Ag", "4i", 0, 0, 0.3716], ["Al", "2b", 0, 0.5, 0.5], ["Al", "2d", 0.5, 0, 0.5]], "relaxed_in": "r²SCAN", "before_relaxation": {"source": "a guess, made by putting other elements into a known structure and scaling its cell", "space_group": "Immm", "cell": {"a": 9.847, "b": 10.165, "c": 11.06}, "sites": [["Ca", "8l", 0, 0.3051, 0.2428], ["Ca", "8m", 0.2053, 0, 0.1694], ["Ca", "8n", 0.2822, 0.317, 0], ["Ag", "4g", 0, 0.1501, 0], ["Ag", "4i", 0, 0, 0.3717], ["Al", "2b", 0, 0.5, 0.5], ["Al", "2d", 0.5, 0, 0.5]]}}, "notes_on_the_results": {"notes": ["No moments survive from a start with parallel spins."]}, "run_times": {"relaxation_and_ground_state": ["The learned potential PET-MAD, first guess at the structure, which DFT may not use (18 atoms): 13 s on 4 vCPUs (AMD EPYC).", "r²SCAN single point, 2 runs (18 atoms): 20 s (72 k-points, light settings) and 1.8 min (16 k-points, spin-polarised) on 4 vCPUs (Intel Xeon).", "r²SCAN single point, 2 runs (18 atoms): 17 s (72 k-points, spin-polarised, light settings) and 20 s (192 k-points) on 16 vCPUs (Intel Xeon).", "r²SCAN relaxation (18 atoms, 72 k-points, 7 steps): 32 s on 16 vCPUs (Intel Xeon).", "r²SCAN single point with band energies (18 atoms, 96 k-points, bands at 90 k-points): 39 s on 16 vCPUs (Intel Xeon).", "Together these used 38 vCPU-minutes."]}}